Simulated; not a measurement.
{"formula": "Li6Ir2Ge", "space_group": "R-3m", "property": "optical response and colour of a metal", "method": {"name": "r²SCAN", "program": "dft", "known_error": "In our tests on 21 metals, its reflectance near 633 nm missed the measured one by 4 percentage points in the median, but by 19 to 28 in copper, TiN and AuAl₂, and in an earlier test by 38 in VN."}, "notes": ["The spectrum is that of independent particles, without local fields or spin–orbit coupling. The free electrons' damping isn't calculated, but taken as 0.1 eV. The transitions between bands are smeared by 0.1 eV, and their lifetimes, which would smooth peaks and dips, are left out.", "A reflectance is a flat surface's at normal incidence, and the colour is that of its mirror reflection in daylight. They and ε are means over polarisations. The film is free-standing and has that mean ε, and the sunlight is AM1.5G. The sphere is far smaller than the wavelength, and a value for a range is a mean over photon energy.", "The lowest plasmon is taken as the first energy at which ε₁ rises through zero with an ε₂ under 2, or under 5 if that zero is sharp. The strongest peak of energy loss can lie far higher. Over 8 eV ε₁ often grazes zero, so the plasmon can be many eV wide, and another zero could have counted. Its energy hasn't been tested against measurement."], "values": {"unscreened_plasma_energy_of_free_electrons_eV": 5.38, "least_unscreened_plasma_energy_over_polarisations_eV": 2.65, "polarisation_of_plasmon_and_onset": "along c", "lowest_plasmon_eV": 14.6, "interband_onset_eV": null, "reflectance_percent": {"450 nm": 57, "550 nm": 57, "633 nm": 56, "650 nm": 56}, "permittivity_at_633_nm": {"ε1": -1.1, "ε2": 19}, "interband_ε2": {"0.5 eV": 15, "0.75 eV": 10, "1 eV": 9.0, "1.25 eV": 15, "1.5 eV": 18, "2 eV": 19, "3 eV": 10, "5 eV": 4.1}, "plasmonic_quality_−ε1/ε2_at_633_nm": 0.06, "colour_CIELAB": {"L*": 80, "a*": 0, "b*": 0, "C*": 0}, "sunlight_absorbed_by_an_opaque_piece_percent": 43, "daylight_through_a_10_nm_film_percent": 27, "width_of_hyperbolic_range_eV": 0.48, "absorption_of_a_small_sphere_in_water_um2_per_um3": {"400 to 700 nm": 15, "700 to 1350 nm": 3.6}, "mean_interband_ε2_from_800_to_2500_nm": 13}, "structure": {"cell": {"a": 7.515, "c": 7.374}, "sites": [["Li", "18f", 0.328, 0, 0], ["Ir", "6c", 0, 0, 0.1704], ["Ge", "3b", 0, 0, 0.5]], "relaxed_in": "r²SCAN", "starting_structure": "a calculated one from the Alexandria database"}, "ground_state": {"method": "r²SCAN", "program": "dft", "energy_above_hull_meV_per_atom": 67, "magnetic_order": "none"}, "notes_on_the_results": {"notes": ["The free electrons' plasma energy is 5.38 eV (2.7 across c and 8.5 along c). The plasmon is given for light polarised along c, where the crystal conducts best. With the transitions between bands, the lowest plasmon lies at 14.60 eV, where that polarisation's ε₁ rises through zero and ε₂, with the free electrons' part, is 0.79.", "Up to 8 eV, the mean ε₂ of the transitions between bands has a local peak of 18 at 2.0 eV. For light polarised along c, the ε₂ of the transitions between bands is already over 1 at 0.3 eV, the lowest energy that is looked at, so no onset is given. A clear window, in which it stays under 1 just above the plasmon, is looked for only where the plasmon lies under 5 eV.", "At 633 nm, by axis, ε is 5.5 + 18i across c and −14 + 19i along c. Depending on the polarisation, it reflects 48% across c and 70% along c, a contrast of 22 points.", "The absorption of a small sphere of it in water has no strong, clear peak between 0.5 and 5 eV, but rises to 89 μm² per μm³ by 5 eV. The sphere's plasmon needs ε₁ near −3.5 and a small ε₂.", "From 0.88 eV to 1.36 eV the crystal is hyperbolic: ε₁ is negative for one polarisation and positive for another, and in both larger in size than ε₂. The loss matters least at 1.04 eV, where ε is 13 + 6.8i across c and −51 + 23i along c. Its lower end is set by the positive ε₁, and just beyond it ε is 6.2 + 6.5i across c. Its upper end is set by the positive ε₁, and just beyond it ε is 16 + 16i across c."]}, "run_times": {"this_property": ["r²SCAN single point with independent-particle optics (9 atoms, 540 k-points, 83 bands, k·p interpolation between the k-points): 32 s on 4 vCPUs (AMD EPYC)."]}}